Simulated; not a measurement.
{"formula": "La2CeCuS5", "space_group": "Cmc2_1", "property": "orbital make-up of the electronic states", "method": {"name": "r²SCAN, with Löwdin's projections of the states", "program": "our DFT code", "known_error": "In our tests on 61 crystals, our DFT code and VASP agreed within 0.05 eV on a centre and 1 point on a share nine times in ten, but another choice of orbitals often changes a share by 10 to 60% of itself, and typically moves a centre by 0.1 eV, or by 0.3 for an early metal's d and 0.7 for a metal's p."}, "notes": ["Our DFT code projects the states on free atoms' orbitals, made orthogonal by Löwdin's method, and our own script averages over energy, so counts and shares are approximate.", "A shell's centre is the mean energy of the middle 80% of its filled states, over all its element's atoms, and its marks are the means around their 10% and 90% points. Its count includes its share of the bonds, so a formally empty shell has one too.", "Energies are from the Fermi level, and states are counted down to −12 eV, or −17 for La 5d, Ce 5d and S 3p. A shell may have gaps between its marks, so its centre is a mean and needn't be a level. Weight in a distant band can pull a mark far out, and the centre too.", "Densities of states are of both spins, and are converged to about 5%, except beside narrow peaks and in dips. Those at the Fermi level are averaged over about 0.1 eV, so beside a steep edge they take in its tail.", "The rest of the states lies in shells that aren't named, such as most elements' outer s, or in no orbital, as between the atoms. Most metals' empty p shells aren't projected on, so their neighbours' counts and shares take in part of that weight.", "The d shells of La and Ce are wide enough to take in part of the neighbours' states, so their weight in the filled states and at the Fermi level can be too high.", "The f shell of La is empty in the free atom, so its count is mixed in from other states, and its weight in the filled states and at the Fermi level depends much on the projection.", "These states are calculated without spin–orbit coupling, which would split Ce 4f.", "The remaining notes are on the crystal's structure and ground state.", "r²SCAN leaves the 4f electron of trivalent Ce at the Fermi level, which can make an insulator a metal. A partly filled 4f shell has several states in r²SCAN, and a calculation can end in one that is up to 0.1 eV per atom above the lowest.", "r²SCAN can give a metal moments that are too large, or that the real one lacks, and can choose the wrong order."], "caution": "Some of these results are doubtful; see the notes after them.", "structure": {"cell": {"a": 4.012, "b": 16.764, "c": 12.24}, "sites": [["La", "4a", 0, 0.1123, 0], ["La", "4a", 0, 0.1203, 0.3448], ["Ce", "4a", 0, 0.1765, 0.6635], ["Cu", "4a", 0, 0.4537, 0.2733], ["S", "4a", 0, 0.0121, 0.6875], ["S", "4a", 0, 0.2972, 0.0007], ["S", "4a", 0, 0.3192, 0.3292], ["S", "4a", 0, 0.3442, 0.6723], ["S", "4a", 0, 0.4904, 0.9428]], "relaxed_in": "r²SCAN", "starting_structure": "a calculated one from the Alexandria database"}, "values": {"filled_shells": {"La 5d": {"electrons_per_atom": 1.7, "centre_eV": null, "lower_mark_eV": null, "upper_mark_eV": -2.0}, "La 4f": {"electrons_per_atom": 0.2, "centre_eV": -2.66, "lower_mark_eV": -4.2, "upper_mark_eV": -1.1}, "Ce 5d": {"electrons_per_atom": 1.8, "centre_eV": null, "lower_mark_eV": null, "upper_mark_eV": -1.8}, "Ce 4f": {"electrons_per_atom": 1.2, "centre_eV": -0.39, "lower_mark_eV": -2.7, "upper_mark_eV": 0.0}, "Cu 3d": {"electrons_per_atom": 9.7, "centre_eV": -2.55, "lower_mark_eV": -4.2, "upper_mark_eV": -1.2}, "S 3p": {"electrons_per_atom": 4.7, "centre_eV": -3.49, "lower_mark_eV": -4.9, "upper_mark_eV": -1.7}}, "states_at_the_fermi_level_per_eV_per_atom": 0.3, "mean_states_per_eV_per_atom_in_ranges_from_the_fermi_level": {"−1.5 to 0 eV": 0.41, "−0.3 to 0 eV": 0.36, "0 to 0.3 eV": 0.092, "0 to 1.5 eV": 0.47}, "shares_at_the_fermi_level_percent": {"Ce 4f": 91, "La 5d": 4, "Ce 5d": 2, "S 3p": 1, "Cu 3d": 1, "the rest": 1}, "states_at_the_fermi_level_per_eV_per_atom_of_its_element": {"La 5d": 0.054, "La 4f": 0.006, "Ce 5d": 0.05, "Ce 4f": 2.47, "Cu 3d": 0.026, "S 3p": 0.006}}, "ground_state": {"method": "r²SCAN", "program": "our DFT code", "energy_above_hull_meV_per_atom": 27, "magnetic_order": "ferromagnetic", "kind_of_order_is_decided_in_this_method": false}, "notes_on_the_results": {"notes": ["Part of La 5d lies far down, among the s bands, which pull its lower mark down to −12.1 eV, and can pull its centre too, which comes out at −4.49 eV, so neither is given as a value.", "Part of Ce 5d lies far down, among the s bands, which pull its lower mark down to −12.5 eV, and can pull its centre too, which comes out at −4.54 eV, so neither is given as a value.", "Averaged over about 0.1 eV, the curve that gives the ranges' means has 0.568 at its own Fermi level, so the figures at the Fermi level depend much on how the states are smeared and sampled.", "Within 1.5 eV of the Fermi level the density of states, per eV and atom and averaged over about 0.1 eV, is highest (1.63) at the upper end of that range. Within 1.5 eV of the Fermi level it is lowest (0.010) at −0.30 eV.", "The remaining notes are on the crystal's structure and ground state.", "The magnetic order is undecided, since the states that were compared may fill their orbitals differently."]}, "run_times": {"this_property": ["Our DFT code, r²SCAN single point with density of states (18 atoms, 243 k-points, 1,734-point k-mesh for the density of states, spin-polarised): 30 min on 16 vCPUs (Intel Xeon)."]}}